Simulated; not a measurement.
{"formula": "TiS3", "space_group": "P2_1/m", "property": "relaxed structure and ground state", "method": {"name": "PBEsol", "program": "VASP 6.6.1", "in_general": "The crystal is relaxed with density functional theory in VASP, a plane-wave PAW code, using PBEsol, a GGA functional, with spin. DFT starts from a learned potential's guess (PET-MAD or PET-OMat) where that lies near the starting structure, and from the starting structure too where the guess goes far. A few collinear magnetic orders are tried wherever a moment survives, and the relaxation keeps the starting symmetry unless such an order lowers it. All this is at 0 K, for perfectly ordered crystals, without zero-point energy, spin–orbit coupling, a Hubbard U or long-range dispersion forces. VASP gives the energies, forces and stresses, and our own optimiser moves the atoms and the cell, with the stress corrected for the finite cutoff."}, "values": {"volume_Å3_per_atom": 18.15, "density_g_per_cm3": 3.3, "formation_energy_eV_per_atom": -1.062, "band_gap_eV": 0.15, "least_direct_gap_eV": 0.19, "magnetic_order": "none"}, "structure": {"cell": {"a": 4.905, "b": 3.366, "c": 8.86, "beta": 97.12}, "sites": [["Ti", "2e", 0.2161, 0.25, 0.3484], ["S", "2e", 0.031, 0.25, 0.8196], ["S", "2e", 0.6138, 0.25, 0.8206], ["S", "2e", 0.7386, 0.25, 0.4496]], "relaxed_in": "PBEsol", "starting_structure": "a measured one from the Crystallography Open Database", "before_relaxation": {"space_group": "P2_1/m", "cell": {"a": 4.948, "b": 3.379, "c": 8.748, "beta": 97.62}, "sites": [["Ti", "2e", 0.2128, 0.25, 0.349], ["S", "2e", 0.0386, 0.25, 0.8236], ["S", "2e", 0.6117, 0.25, 0.827], ["S", "2e", 0.7399, 0.25, 0.4486]]}}, "measured": ["Measured at 293 K: a = 4.948 Å, b = 3.379 Å, c = 8.748 Å and β = 97.62° (Lipatov et al., Nanoscale, 2015; COD 1520546). The relaxed volume is 0.1% larger. In the measured cell, the relaxed fractional coordinates put every atom within 0.06 Å of its measured place."], "notes_on_the_results": {"notes": ["Relaxed TiS₃: space group P2_1/m, 8 atoms in the primitive cell, 18.15 Å³ per atom, 3.30 g/cm³", "Neighbours: Ti has 8 S at 2.45 to 2.61 Å. S1 has 1 S at 2.05 Å and 2 Ti at 2.46 Å. S2 has 1 S at 2.05 Å and 2 Ti at 2.47 Å. S3 has 4 Ti (2 at 2.45 and 2 at 2.61 Å). The shortest Ti–Ti distance is 3.37 Å.", "The strongest bonds, judged by their lengths, form layers, and the shortest contact between those is S–S at 3.66 Å.", "Formation energy: −1.062 eV per atom, from ω-Ti (space group P6/mmm; PBEsol puts this form 14 meV per atom lower than hcp Ti) and orthorhombic S₈ (space group Fddd).", "Magnetism: no moments. No lower state came from starting with parallel or opposed spins.", "Band gap (PBEsol): 0.15 eV, indirect, from a point near k = (0.14, 0, 0.07) to the zone-boundary point k = (0, 0, 0.5). The least direct gap is 0.19 eV, at the zone-boundary point k = (0, 0, 0.5). Here k is in the reciprocal axes of the conventional cell."]}, "run_times": {"this_calculation": ["VASP, PBEsol single point, 4 runs (8 atoms): from 21 s (72 k-points, light settings) to 36 s (144 k-points) on 16 vCPUs, summing to 1.9 min.", "The learned potential PET-OMat, finite-difference Hessian to precondition DFT's relaxation, 2 runs (8 atoms): 10 to 11 s each on 4 vCPUs (AMD EPYC).", "VASP, PBEsol relaxation, 2 runs (8 atoms): 1.7 min (150 k-points, 3 steps) and 2.4 min (72 k-points, 6 steps) on 16 vCPUs (AMD EPYC).", "VASP, PBEsol single point with band energies (8 atoms, 150 k-points, bands at 305 k-points): 2.0 min on 16 vCPUs (AMD EPYC).", "Together these used 2.1 vCPU-hours."]}}